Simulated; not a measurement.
{"formula": "YbAs", "space_group": "Fm-3m", "property": "relaxed structure and ground state", "method": {"name": "vdW-DF-cx", "program": "VASP 6.6.1", "in_general": "The crystal is relaxed with density functional theory in VASP, a plane-wave PAW code, using vdW-DF-cx, a nonlocal van der Waals functional, with spin. DFT starts from a learned potential's guess (PET-MAD or PET-OMat) where that lies near the starting structure, and from the starting structure too where the guess goes far. A few collinear magnetic orders are tried wherever a moment survives, and the relaxation keeps the starting symmetry unless such an order lowers it. All this is at 0 K, for perfectly ordered crystals, without zero-point energy, spin–orbit coupling or a Hubbard U. VASP gives the energies, forces and stresses, and our own optimiser moves the atoms and the cell, with the stress corrected for the finite cutoff."}, "notes": ["Yb's 4f electrons are in the valence. Functionals often place such levels poorly, and we haven't tested vdW-DF-cx on them."], "structure": {"cell": {"a": 5.716}, "sites": [["Yb", "4a", 0, 0, 0], ["As", "4b", 0.5, 0.5, 0.5]], "relaxed_in": "vdW-DF-cx", "starting_structure": "a measured one from the Crystallography Open Database", "before_relaxation": {"space_group": "Fm-3m", "cell": {"a": 5.698}, "sites": [["Yb", "4a", 0, 0, 0], ["As", "4b", 0.5, 0.5, 0.5]]}}, "values": {"volume_Å3_per_atom": 23.35, "density_g_per_cm3": 8.82, "formation_energy_eV_per_atom": -1.208, "band_gap_eV": 0.0, "magnetic_order": "none"}, "measured": ["Measured at an unlisted temperature: a = 5.698 Å (Wyckoff, Crystal Structures, volume 1, 1963; COD 9008770). The relaxed volume is 0.9% larger."], "notes_on_the_results": {"notes": ["Relaxed YbAs: space group Fm-3m, 2 atoms in the primitive cell, 23.35 Å³ per atom, 8.82 g/cm³", "Neighbours: Yb has 6 As at 2.86 Å [YbAs₆ octahedron]. As has 6 Yb at 2.86 Å.", "DFT ends in this structure both from the starting structure and from a learned potential's guess.", "Formation energy: −1.208 eV per atom, from fcc Yb (space group Fm-3m) and grey As (space group R-3m).", "Magnetism: no moments. No lower state came from starting with parallel spins.", "Band gap (vdW-DF-cx): none, so it is a metal. The density of states at the Fermi level, averaged over about 0.1 eV, is 1.55 per eV per atom."]}, "run_times": {"this_calculation": ["VASP, vdW-DF-cx single point, 4 runs (2 atoms, light settings): from 19 s (1,024 k-points) to 34 s (1,024 k-points, spin-polarised) on 16 vCPUs, summing to 95 s.", "The learned potential PET-OMat, finite-difference Hessian to precondition DFT's relaxation, 3 runs (2 atoms): 8 to 13 s each on 4 vCPUs (Intel Xeon), summing to 31 s.", "VASP, vdW-DF-cx relaxation, 3 runs (2 atoms): from 43 s (7×7×7 k-mesh, 3 steps) to 1.9 min (1,024 k-points, 5 steps) on 16 vCPUs, summing to 4.0 min.", "VASP, vdW-DF-cx single point with band energies (2 atoms, 1,024 k-points, bands at 96 k-points): 37 s on 16 vCPUs (AMD EPYC).", "Together these used 1.7 vCPU-hours."]}}